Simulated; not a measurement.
{"formula": "Ag6Se2S", "space_group": "C2/c", "property": "refractive index and optical absorption", "method": {"name": "r²SCAN by independent particles, moved to HSE06's gap, without excitons, local fields, phonons or spin–orbit coupling", "program": "dft", "known_error": "In our tests on 54 crystals with direct gaps over 1.2 eV, it missed the refractive index measured below the gap by 3% on average, while Abbe numbers were about a quarter too high, and absorption near the edge was often only half the measured."}, "notes": ["The onsets share the error of HSE06's gap. In our tests on 80 compounds of Cu or Ag, HSE06 missed the measured gap by 0.35 eV on average, and was usually too narrow.", "The remaining notes are on the crystal's structure and ground state.", "r²SCAN puts Cu's and Ag's filled d levels too high, so such a compound's gap is typically 0.6 to 1.1 eV too narrow, and can close."], "caution": "Some of these results are doubtful; see the notes after them.", "structure": {"cell": {"a": 10.686, "b": 13.658, "c": 6.041, "beta": 101.99}, "sites": [["Ag", "8f", 0.1245, 0.0069, 0.4009], ["Ag", "8f", 0.1502, 0.3715, 0.5682], ["Ag", "8f", 0.1591, 0.3675, 0.0597], ["Se", "8f", 0.148, 0.1527, 0.1316], ["S", "4e", 0, 0.4352, 0.25]], "relaxed_in": "r²SCAN", "starting_structure": "a calculated one from the Alexandria database"}, "values": {"refractive_index_at_long_wavelengths": 2.84, "electronic_permittivity": 8.05, "refractive_index_at_589_nm": 3.34, "refractive_index_at_589_nm_by_polarisation": {"at 49° from c": 3.16, "at 37° from a": 3.36, "along b": 3.48}, "birefringence_at_long_wavelengths": 0.117, "birefringence_at_589_nm": 0.324, "abbe_number": null, "onset_of_direct_absorption_at_1_per_μm_eV": 1.48, "onset_above_band_gap_eV": 0.1, "onset_of_direct_absorption_at_10_per_μm_eV": 2.44, "direct_absorption_at_589_nm_per_μm": 2.6, "efficiency_of_an_ideal_solar_cell_0.5_μm_thick_by_direct_absorption_percent": 27.2}, "ground_state": {"method": "r²SCAN", "program": "dft", "energy_above_hull_meV_per_atom": 50, "magnetic_order": "none"}, "notes_on_the_results": {"notes": ["Every transition is moved up by 0.43 eV, which makes the least direct gap 1.38 eV, as in HSE06. That is also its band gap.", "The transition across r²SCAN's least direct gap, at Γ, is allowed: its Kane energy 2|p|²/m is 1.18 eV, as a mean over polarisations.", "Some polarisation reaches 1 per μm at 1.39 eV, and at 2.17 eV all of them do, a spread of 0.77 eV. The first polarisation lies nearly perpendicular to the bc plane and the last at 29° from c, 65° apart.", "Up to 8 eV, the mean ε₂, smoothed by 0.1 eV, has a peak of 10 at 3.1 eV.", "Light of 589 nm lies above the direct gap, so the index there is the real part of a complex one, which we haven't tested and which can change fast with the wavelength. The mean index rises by 0.5945 from 656 to 486 nm, for an Abbe number of 3.9, which doesn't count, since the crystal absorbs at or near those wavelengths.", "Sunlight (AM1.5G) offers 33.6 mA/cm² above the band gap of 1.38 eV, of which a film 500 nm thick on a mirror, with no reflection at its front, absorbs 27.4. With only the radiative loss of a perfect absorber with that gap, a film's efficiency would be 27.2%."]}, "run_times": {"this_property": ["HSE06 single point with band energies (18 atoms, 36 k-points, bands at 2 k-points): 35 s on 32 vCPUs (AMD EPYC).", "HSE06 single point (18 atoms, 36 k-points): 35 s on 32 vCPUs (AMD EPYC).", "r²SCAN single point with independent-particle optics (18 atoms, 80 k-points, 232 bands, k·p interpolation between the k-points): 57 s on 16 vCPUs (AMD EPYC).", "r²SCAN single point with independent-particle optics (18 atoms, 80 k-points, 1 k-point for the optics, 27 empty bands): 26 s on 16 vCPUs (AMD EPYC).", "Together these used 59 vCPU-minutes."]}}